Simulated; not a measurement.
{"formula": "Ni2Mn3O8", "space_group": "C2/m", "property": "relaxed structure and formation energy", "method": {"name": "r²SCAN+U (U = 2.4 eV on Ni and 1.7 eV on Mn)", "program": "dft", "known_error": "On oxides and halides with a U in our tests, it missed measured formation enthalpies by 0.03 eV per atom and volumes by 1% on average. Its competing phases and elements may have used any of our builds. Put on one zero, their energies agreed within 0.13 meV per atom in nine of ten, but about one magnetic run in fifty ended in another state."}, "notes": ["A learned potential took the relaxation's first steps, and DFT finished it. No distortion of lower symmetry was looked for, except any that an order of spins or orbitals brings, so the crystal may be unstable against one.", "The hull is built from a list of measured and predicted phases of these elements, in the same method. Most of those were relaxed by a learned potential and then loosely by DFT, which in a few left the potential's cell as it was.", "The energies of the metals with a U, and of O₂, F₂ and Cl₂, each have a shift that is fitted to measured formation enthalpies.", "A label such as Mn1 counts that element's sites, in the structure's order.", "The formation energy is relative to Ni's fitted energy, Mn's fitted energy and O₂'s fitted energy.", "In our tests on oxides, the gap in r²SCAN with a U missed measured ones by 0.5 eV on average, and was about as often too wide as too narrow.", "r²SCAN+U can choose the wrong magnetic order, or give one to a crystal that really has none."], "values": {"formation_energy_eV_per_atom": -1.668, "energy_above_hull_meV_per_atom": 29, "band_gap_eV": 1.83, "gap_is_direct": false, "least_direct_gap_eV": 2.03, "density_g_per_cm3": 5.26, "volume_Å3_per_atom": 9.96, "magnetic_order": "ferrimagnetic", "kind_of_order_is_decided_in_this_method": true, "net_moment_μB_per_formula_unit": 5.0, "dimensions_of_bonding": 3, "is_polar": false, "nearest_neighbours_Å": {"Mn–O": 1.85, "Ni–O": 1.95}, "neighbours": {"Ni": "6 O (5 at 1.95 to 2.09 and 1 at 2.80 Å) and 1 Mn at 2.77 Å [NiO₅ square pyramid; 1 more O at 3.20 Å]", "Mn1": "6 O (2 at 1.86 and 4 at 1.91 Å) [MnO₆ octahedron, angles 85 to 95°]", "Mn2": "6 O (2 at 1.85, 2 at 1.93 and 2 at 1.94 Å) [MnO₆ octahedron, angles 82 to 97°]", "O1": "3 Mn (1 at 1.86 and 2 at 1.94 Å) and 1 Ni at 2.80 Å", "O2": "2 Mn at 1.85 Å and 1 Ni at 1.95 Å", "O3": "2 Mn at 1.91 and 1.93 Å and 2 Ni at 1.99 and 2.09 Å"}, "shortest_distances_of_other_pairs_Å": {"Mn–Mn": 2.77, "Ni–Ni": 3.01}, "lowest_mixture_of_other_formulas": [{"formula": "NiMnO3", "space_group": "R-3", "share_of_atoms": 0.769, "formation_energy_eV_per_atom": -1.655, "structure_is_from": "the Materials Project"}, {"formula": "MnO2", "space_group": "P4_2/mnm", "share_of_atoms": 0.231, "formation_energy_eV_per_atom": -1.836, "structure_is_from": "the Materials Project"}], "energy_above_that_mixture_meV_per_atom": 29}, "structure": {"cell": {"a": 9.403, "b": 5.69, "c": 4.875, "beta": 96.67}, "sites": [["Ni", "4i", 0.29, 0, 0.9431], ["Mn", "2a", 0, 0, 0], ["Mn", "4h", 0, 0.2563, 0.5], ["O", "4i", 0.1034, 0, 0.3501], ["O", "4i", 0.3916, 0, 0.617], ["O", "8j", 0.117, 0.2289, 0.8498]], "relaxed_in": "r²SCAN+U (U = 2.4 eV on Ni and 1.7 eV on Mn)", "before_relaxation": {"source": "a calculated one, made by putting other elements into a structure from the Materials Project or the Crystallography Open Database and relaxing it with the learned potential PET-OMat", "space_group": "C2/m", "cell": {"a": 9.602, "b": 5.765, "c": 4.978, "beta": 97.77}, "sites": [["Ni", "4i", 0.2908, 0, 0.9363], ["Mn", "2a", 0, 0, 0], ["Mn", "4h", 0, 0.2556, 0.5], ["O", "4i", 0.1022, 0, 0.3536], ["O", "4i", 0.3935, 0, 0.6181], ["O", "8j", 0.1175, 0.2283, 0.854]]}}, "notes_on_the_results": {"notes": ["Through its 6 O, Ni shares a face with 1 Mn, edges with 2 Ni, and corners with 10 Mn. Through its 6 O, Mn1 shares faces with 2 Ni, edges with 4 Mn, and corners with 4 Ni. Through its 6 O, Mn2 shares edges with 4 Mn, and corners with 8 Ni.", "Another structure of this formula, one built by analogy with a form of Co₂Mn₃O₈, in space group Pmn2_1, lies 6 meV per atom above the crystal.", "The relaxed crystal is itself among the listed phases, one from OQMD.", "Occupations of the d shells' natural orbitals, out of 1 for each spin, with U = 1.7 eV on Mn and 2.4 eV on Ni: Ni, majority 1.00, 0.99 × 4 and minority 0.99 × 2, 0.98, 0.16, 0.13; Mn1, majority 0.99 × 3, 0.50 × 2 and minority 0.34, 0.32, 0.13, 0.12 × 2; Mn2, majority 0.99 × 3, 0.49 × 2 and minority 0.33, 0.31, 0.14, 0.13, 0.11.", "The band gap runs from the top of the valence bands at a point near k = (0.25, 0, 0.19) in the minority spin to the bottom of the conduction bands at the zone-boundary point k = (1, 0, −0.5) in the other. The least direct gap within one spin lies at a point near k = (0.29, 0.34, 0.19). Here k is in the reciprocal axes of the conventional cell."]}, "run_times": {"relaxation_and_ground_state": ["The learned potential PET-OMat, first guess at the structure, which DFT may not use (13 atoms): 17 s on 4 vCPUs (AMD EPYC).", "r²SCAN+U single point, 16 runs: from 11 s (13 atoms, 64 k-points, light settings) to 24 s (13 atoms, 64 k-points, spin-polarised) on 4 vCPUs, summing to 4.5 min.", "r²SCAN+U single point, 14 runs (spin-polarised): from 8 s (26 atoms, 32 k-points, light settings) to 24 s (13 atoms, 288 k-points) on 16 vCPUs, summing to 2.5 min.", "r²SCAN+U relaxation (13 atoms, 64 k-points, spin-polarised, 7 steps): 30 s on 4 vCPUs (Intel Xeon 6975P-C).", "r²SCAN+U relaxation (13 atoms, 64 k-points, spin-polarised, 7 steps): 9 s on 16 vCPUs (AMD EPYC).", "r²SCAN+U single point with band energies, 3 runs (13 atoms, 288 k-points, spin-polarised): from 17 s (bands at 45 k-points) to 30 s (bands at 134 k-points) on 16 vCPUs, summing to 67 s.", "Together these used 81 vCPU-minutes."]}}